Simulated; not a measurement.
{"formula": "Mg2NbMoO6", "space_group": "R3", "property": "electric field gradients and quadrupole couplings", "method": {"name": "r²SCAN+U (U = 2.7 eV on Mo)", "program": "our DFT code", "known_error": "In our tests on 74 crystals, none a known magnet or with a U, 83 quadrupole couplings lay typically 10% from the measured ones, but small ones can be far off, and in four salts with nearly degenerate d orbitals Fe's Mössbauer splittings were mostly 1.6 to 3 times too large."}, "notes": ["The gradients are for atoms at rest. Vzz is the tensor's principal value of largest size. A coupling is the size of eQVzz/h, for the isotope's tabulated quadrupole moment Q (Stone, IAEA, INDC(NDS)-0833, 2021). A site's number counts its element's sites in the structure's order.", "The gradients are those of the magnetic state, whose order, uneven filling of the orbitals or slight distortion can give a site a gradient or an asymmetry that the structure's symmetry forbids. Where it makes a site's atoms differ, the largest is given. An NQR line leaves out the hyperfine field of that order, which would split it.", "The remaining notes are on the crystal's structure and ground state.", "In r²SCAN+U, our DFT code puts Mo₂O₃, of which our lists have no measured sample, 0.2 eV per Mo below a mixture of Mo and MoO₂, with the metal at its fitted energy. VASP, whose U acts on other orbitals, puts it 0.1 eV above. So the energy of a reaction in which trivalent Mo changes its valence is unsure by a few tenths of an eV per Mo, which can bear on the energy above the hull.", "The gap in r²SCAN+U may be too narrow, but a U on Mo or W can also open a gap in a crystal that is really a metal.", "r²SCAN+U can choose the wrong magnetic order, or give one to a crystal that really has none."], "caution": "Some of these results are doubtful; see the notes after them.", "structure": {"cell": {"a": 5.221, "c": 14.099}, "sites": [["Mg", "3a", 0, 0, 0], ["Mg", "3a", 0, 0, 0.4951], ["Nb", "3a", 0, 0, 0.2046], ["Mo", "3a", 0, 0, 0.7033], ["O", "9b", 0.0283, 0.3408, 0.2715], ["O", "9b", 0.0401, 0.6699, 0.7758]], "relaxed_in": "r²SCAN+U (U = 2.7 eV on Mo)", "starting_structure": "a calculated one from the Alexandria database"}, "values": {"sites": {"Mg1": {"Vzz_1e21_V_per_m2": 0.36, "asymmetry": 0.0, "isotope": "25Mg", "quadrupole_coupling_size_MHz": 1.72, "highest_NQR_line_MHz": 0.516}, "Mg2": {"Vzz_1e21_V_per_m2": 1.45, "asymmetry": 0.0, "isotope": "25Mg", "quadrupole_coupling_size_MHz": 6.96, "highest_NQR_line_MHz": 2.09}, "Nb": {"Vzz_1e21_V_per_m2": 1.36, "asymmetry": 0.0, "Vzz_axis": "along c", "isotope": "93Nb", "quadrupole_coupling_size_MHz": 10.5, "highest_NQR_line_MHz": 1.75}, "Mo": {"Vzz_1e21_V_per_m2": 0.77, "asymmetry": 0.0, "isotope": "95Mo", "quadrupole_coupling_size_MHz": 0.408, "highest_NQR_line_MHz": 0.123}, "O1": {"Vzz_1e21_V_per_m2": -2.75, "asymmetry": 0.84, "isotope": "17O", "quadrupole_coupling_size_MHz": 1.7, "highest_NQR_line_MHz": 0.462}, "O2": {"Vzz_1e21_V_per_m2": 3.88, "asymmetry": 0.46, "isotope": "17O", "quadrupole_coupling_size_MHz": 2.4, "highest_NQR_line_MHz": 0.694}}}, "ground_state": {"method": "r²SCAN+U", "program": "our DFT code", "energy_above_hull_meV_per_atom": 30, "magnetic_order": "antiferromagnetic"}, "notes_on_the_results": {"notes": ["By Löwdin's projections, Nb's d orbitals hold 3.06 electrons, and dxy + dx²−y² − (dxz + dyz)/2 − dz² is −0.02, with z along the axis of Vzz. These counts move charge from anions to cations, so they compare only between sites with like neighbours, and to about 0.03 electron. A positive imbalance makes Vzz more positive, but uneven p orbitals, which aren't counted, often outweigh it.", "Where the asymmetry is near 1, Vzz's sign and axis say little."]}, "run_times": {"this_property": ["Our DFT code, r²SCAN+U single point with electric field gradients (20 atoms, 196 k-points, spin-polarised): 17 s on 16 vCPUs (AMD EPYC).", "Our DFT code, r²SCAN+U single point (20 atoms, 196 k-points, spin-polarised): 25 s on 16 vCPUs (AMD EPYC).", "Together these used 11 vCPU-minutes."]}}